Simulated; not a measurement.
{"formula": "Li4Pu3ZrSe8", "space_group": "R-3m", "property": "relaxed structure and formation energy", "method": {"name": "r²SCAN", "program": "dft", "known_error": "On compounds of Pa to Cm in our tests, with or without rVV10, it missed over 50 measured formation enthalpies by 0.07 to 0.08 eV per atom and 147 volumes by 2.2% on average."}, "notes": ["A learned potential took the relaxation's first steps, and DFT finished it. No distortion of lower symmetry was looked for, except any that an order of spins or orbitals brings, so the crystal may be unstable against one.", "The values with spin–orbit coupling rest on a further run, with no atom moved and the spins started along c. All the others leave it out. With Pa to Cm we haven't tested the coupling's effect on the formation energy against measurement, and it can differ much between functionals and between programs.", "The hull is built from a list of measured and predicted phases of these elements, in the same method. Most of those were relaxed by a learned potential and then loosely by DFT, which in a few left the potential's cell as it was.", "In our tests the cohesive energies of 22 transition metals missed by 0.4 eV per atom on average, and a compound carries its elements' errors in proportion.", "In our tests the cohesive energies of Th to Cm missed by up to 1 eV per atom.", "The density takes Pu's mass number as 244.", "The states at the Fermi level are averaged over about 0.1 eV.", "A label such as Li1 counts that element's sites, in the structure's order.", "Our list of phases has no other structure of this formula, so none was compared.", "A partly filled 5f shell has several states in r²SCAN, and a calculation can end in one that is up to 0.1 eV per atom above the lowest, with another gap and another ranking of the magnetic orders. In our tests, r²SCAN's volumes for metals with moments on plutonium ran from 6% too small to 10% too large.", "The moments on plutonium are the spins alone, without the orbital moment, which opposes the spin and is usually as large or larger. The real moments on plutonium, and their order, may be quite different, and in many such metals they vanish. With five 5f electrons plutonium's real moment is about 1 μB at most, and with six it is zero, so a larger spin here doesn't mean a larger real moment.", "Plutonium has no stable isotope, so this crystal is radioactive.", "DFT can miss strong correlation in the 5f bands of plutonium, so the real states at the Fermi level may be quite different.", "r²SCAN can give a metal moments that are too large, or that the real one lacks, and can choose the wrong order."], "values": {"formation_energy_eV_per_atom": -1.693, "energy_above_hull_meV_per_atom": 28, "cohesive_energy_eV_per_atom": 4.31, "band_gap_eV": 0.0, "states_at_fermi_level_per_eV_per_atom": 0.7, "unenhanced_sommerfeld_coefficient_mJ_per_K2_per_mol_of_atoms": 1.66, "density_g_per_cm3": 6.56, "volume_Å3_per_atom": 23.44, "magnetic_order": "ferromagnetic", "kind_of_order_is_decided_in_this_method": true, "net_moment_μB_per_formula_unit": 16.0, "formation_energy_with_spin_orbit_eV_per_atom": -1.675, "band_gap_with_spin_orbit_eV": 0.0, "states_at_fermi_level_with_spin_orbit_per_eV_per_atom": 0.64, "dimensions_of_bonding": 3, "is_polar": false, "nearest_neighbours_Å": {"Zr–Se": 2.76, "Li–Se": 2.81, "Pu–Se": 2.9}, "neighbours": {"Li1": "6 Se at 2.97 Å [LiSe₆ octahedron, angles 87 to 93°]", "Li2": "6 Se (4 at 2.81 and 2 at 2.82 Å) [LiSe₆ octahedron, angles 87 to 93°]", "Pu": "6 Se (2 at 2.90 and 4 at 2.92 Å) [PuSe₆ octahedron, angles 85 to 95°]", "Zr": "6 Se at 2.76 Å [ZrSe₆ octahedron]", "Se1": "3 Li at 2.82 Å and 3 Pu at 2.90 Å", "Se2": "1 Zr at 2.76 Å, 3 Li (2 at 2.81 and 1 at 2.97 Å) and 2 Pu at 2.92 Å"}, "lowest_mixture_of_other_formulas": [{"formula": "Pu3Se4", "space_group": "I-43d", "share_of_atoms": 0.438, "formation_energy_eV_per_atom": -2.002, "structure_is_from": "the Materials Project"}, {"formula": "Li2ZrSe3", "space_group": "C2/m", "share_of_atoms": 0.375, "formation_energy_eV_per_atom": -1.541, "structure_is_by_analogy": true}, {"formula": "Li2Se", "space_group": "Fm-3m", "share_of_atoms": 0.188, "formation_energy_eV_per_atom": -1.429, "structure_is_from": "the Materials Project"}], "energy_above_that_mixture_meV_per_atom": 28}, "structure": {"cell": {"a": 8.173, "c": 19.452}, "sites": [["Li", "3a", 0, 0, 0], ["Li", "9e", 0.5, 0, 0], ["Pu", "9d", 0.5, 0, 0.5], ["Zr", "3b", 0, 0, 0.5], ["Se", "6c", 0, 0, 0.2537], ["Se", "18h", 0.1575, 0.8425, 0.5836]], "relaxed_in": "r²SCAN", "before_relaxation": {"source": "a calculated one from the Alexandria database", "space_group": "R-3m", "cell": {"a": 8.103, "c": 19.379}, "sites": [["Li", "3a", 0, 0, 0], ["Li", "9e", 0.5, 0, 0], ["Pu", "9d", 0.5, 0, 0.5], ["Zr", "3b", 0, 0, 0.5], ["Se", "6c", 0, 0, 0.2527], ["Se", "18h", 0.1594, 0.8406, 0.5842]]}}, "notes_on_the_results": {"notes": ["Through its 6 Se, Li1 shares edges with 6 Li and 6 Pu, and corners with 6 Zr. Through its 6 Se, Li2 shares edges with 6 Li, 4 Pu and 2 Zr, and corners with 6 Pu. Through its 6 Se, Pu shares edges with 6 Li, 4 Pu and 2 Zr, and corners with 6 Li. Through its 6 Se, Zr shares edges with 6 Li and 6 Pu, and corners with 6 Li.", "The formation energy is relative to bcc Li, distorted δ-Pu (not its usual form, antiferromagnetic in r²SCAN, unlike the real metal), ω-Zr (lower in r²SCAN than its usual form) and trigonal Se."]}, "run_times": {"relaxation_and_ground_state": ["The learned potential PET-OMat, first guess at the structure, which DFT may not use (16 atoms): 12 s on 4 vCPUs (AMD EPYC).", "r²SCAN single point (16 atoms, 3×3×3 k-mesh, spin-polarised): 66 s on 4 vCPUs (Intel Xeon).", "r²SCAN single point, 8 runs (spin-polarised, light settings): from 48 s (16 atoms, 128 k-points) to 47 min (64 atoms, 64 k-points) on 16 vCPUs, summing to 69 min.", "r²SCAN single point, 2 runs (32 atoms, 64 k-points, spin-polarised, light settings): 8.0 to 11 min each on 32 vCPUs (Intel Xeon).", "r²SCAN relaxation, 4 runs (spin-polarised): from 99 s (16 atoms, 5×5×5 k-mesh, 6 steps) to 9.9 min (32 atoms, 338 k-points, 4 steps) on 16 vCPUs, summing to 22 min.", "r²SCAN single point with band energies, 2 runs (16 atoms, 676 k-points, spin-polarised): 4.0 min (bands at 65 k-points) and 4.6 min (bands at 11 k-points) on 16 vCPUs (Intel Xeon).", "r²SCAN single point with density of states (16 atoms, 4×4×4 k-mesh, 8×8×8 k-mesh for the density of states, spin-polarised): 54 s on 16 vCPUs (Intel Xeon).", "r²SCAN+SOC single point with density of states (16 atoms, 4×4×4 k-mesh, 8×8×8 k-mesh for the density of states): 7.1 min on 16 vCPUs (Intel Xeon).", "Together these used 39 vCPU-hours."]}}